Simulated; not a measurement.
{"defect": "interstitial H", "place": "1.8 Å into the amorphous Al₂SiO₅ from interface 1, the Ga face, (0001), of GaN under Al₂SiO₅", "stack": "Al₂SiO₅ on GaN(0001)", "series": ["interstitial H in a stack of Al₂SiO₅ on GaN(0001), by its depth at interface 1, the Ga face, (0001), of GaN under Al₂SiO₅"], "model": "The clean cell has 275 atoms and is 11.5 × 11.5 Å in the plane. It repeats 13 Å of GaN and 11 Å of amorphous Al₂SiO₅, with no vacuum. The cell is a periodic stack of 13 Å of GaN(0001), at its own r²SCAN lattice in the plane, and 11 Å of amorphous Al₂SiO₅, of about 2.8 g/cm³. The channel's two faces have 14 Ga–O, 7 N–Al, 5 N–Si, 3 N–H and 1 Ga–H bonds. The film has just enough oxygen to close every shell. The learned potentials NEP89 and PET-MAD melted the film and cooled it over about 110 ps, with restraints that kept the faces' chosen bonds, the layers and a small dipole, and kept it from crystallising. It was chosen from several such quenches for a clean gap and a weak field in the channel, in r²SCAN. r²SCAN made and undid 12 defects in it, to let it settle, and relaxed its atoms and its period. A real interface has many local structures, and this is only one model.", "method": "Plane-wave PAW DFT in our DFT code, with waves that fade out about a cutoff of 510 eV and end at 561, the one k-point (¼, ¼, ¼) and 0.01 eV of Gaussian smearing. The meta-GGA r²SCAN and the screened hybrid HSE06 each relaxed all the atoms, at a fixed lattice. The learned potential PET-MAD, which knows no charge, relaxed 74 starts near this site and proposed 32 forms. Rough neutral single points, and then the relaxed states' orbitals, suggested which charges could be stable with the Fermi level between about -0.8 and 4.8 eV on HSE06's scale below. No charge past ±4 was tried, nor past ±2 in a cell that differs from the clean one only by an O atom or an added H. r²SCAN relaxed the likeliest forms, and some that were built by rule, with the charge +1, 0 or −1. In each charge that it held, it also relaxed any new form among the lowest two that another learned potential found from those forms and 32 or more distortions. That search had two rounds, whose starts and forms are counted together, repeats included. The second had more and other distortions, and handed up to twice as many forms to r²SCAN. HSE06 relaxed the lowest of them and further starts, with the charge +1, 0 or −1. Each charge's lowest state was then solved again, in every functional, with a free spin and a search for lower electronic states. A charge counts only if it stays at the defect. Its periodic images are removed by this study's own solution of Komsa and Pasquarello's model, with a Gaussian charge and a fitted dipole between layers of calculated permittivity, lined up at the far atoms. As a check, HSE06 relaxed each state again in a cell of twice the area, without that search. A layer's band edges are calculated apart, in the same functional on a k-mesh, and lined up by the potential at its inner atoms. They are the bulk material's, and lack a thin layer's confinement, though a monolayer's are those of the lone sheet. A crystal's have r²SCAN's shift from spin–orbit coupling, which nothing else has, and a glass's lie in the tails of its bands. No energy has vibrations or temperature.", "known_errors": "Against 10 measured levels of dangling bonds at Si and SiC under SiO₂, HSE06 was 0.58 eV off on average (28% of the gap). That failed our check, as it did no better between like cases than predicting no change. On Si its +1/0 levels were on average 0.31 eV too low (28%), and its 0/−1 levels 0.13 eV too high (12%). On SiC those of a C adatom over a second-layer C, which may not be the measured centre, were 2.01 eV too high (62%). On the hollow site, which was tried afterwards, its +1/0 level was 0.43 eV too low (13%), and its 0/−1 level 0.92 eV too high (28%). Against 46 measured levels of main-group defects in bulk crystals, placed in the middle of such stacks' channels, HSE06 gave a value for 43, and was 0.13 eV off on average (7% of the gap). That missed our marks, but beat predicting no change between like cases. Against 24 measured levels of transition metals placed likewise, HSE06 was 0.18 eV off on average (13% of the gap). That passed our check. Against 9 measured levels in insulators, which are less surely assigned, HSE06 gave a value for 7, and was 0.54 eV off on average (8% of the insulator's calculated gap), mostly too low. That missed our marks, but beat predicting no change between like cases. Against 36 measured valence offsets at insulators, HSE06 was 0.73 eV off on average (36% of their size), mostly too low. That missed our marks, but beat predicting no change between like cases. HSE06's isotropic hyperfine couplings were a median of 22% from 9 measured ones. That missed our marks, but beat predicting no change between like cases. A 4×4 k-mesh moved r²SCAN's formation energies of seven defects by up to 0.03 eV (about 1%) in a stack on Si that is 12 Å wide, and a Si vacancy's by 0.18 eV (about 5%) in one of 11 Å. The search for forms had one round unless the method says two, and it can miss a lower one, above all in a glass. After one round, a harder search put some charge over 0.1 eV lower in r²SCAN in 18 of 70 random defects, by 0.55 eV on average (19% of those formation energies) and up to 1.3. After two, a third round did so in 8 of 50 others, by 0.47 eV on average (23% of those formation energies) and up to 1.0. A state with fewer than two unpaired electrons had our DFT code's light search for lower electronic states, and its standard one lowered none of 180 such states. In 139 defects, VASP's r²SCAN levels on the same structures differed by 0.02 eV on average (0.8% of the first layer's HSE06 gap).", "notes": ["In HSE06 these atoms have left their sites in the clean stack, by up to 1.5 Å: in charge −1, O228. The energies and levels of such a charge include that rearrangement.", "In HSE06's charge 0 the H is no atom or hydride, but still a proton on an anion, and each electron beyond charge +1 lies on the stack's own atoms beside it.", "A cell of twice the area moves HSE06's energy of charge −1 by -0.25 eV, so the values aren't converged to better than that.", "The defect may have further levels in its own layer's wider gap, since a charge whose orbital lies in the bands of GaN can't be kept on it here.", "In charge +1 it lies 3.5 Å into the amorphous Al₂SiO₅ from interface 1, the Ga face, (0001), of GaN under Al₂SiO₅.", "At a level outside the gap of GaN, one of the two charges would in time give its carrier to those bands. It stays at the defect here, since this thin cell's gap is wider or its own atoms hold it."], "conventions": "Edges, levels and orbitals count from each functional's own valence edge of GaN, where that layer comes nearest to the defect. A formation energy has the Fermi level there, and exchanges atoms with H₂ molecules. Atoms keep their numbers in the clean stack. The near atoms' places count from the defect's centre, with z across the layers. Each is at its periodic image nearest that, so a bond may cross the cell's edge. An IAO charge is an atom's charge in our DFT code's intrinsic atomic orbitals. A distortion includes any shift of whole layers against each other, which so small a cell can exaggerate.", "band_edges_eV": {"HSE06": {"GaN": {"valence": 0.0, "conduction": 3.21}, "amorphous Al₂SiO₅": {"valence": -0.81, "conduction": 4.9}}, "HISS": {"GaN": {"valence": 0.0, "conduction": 4.06}, "amorphous Al₂SiO₅": {"valence": -1.05, "conduction": 5.71}}, "TASK": {"GaN": {"valence": 0.0, "conduction": 3.11}, "amorphous Al₂SiO₅": {"valence": -0.65, "conduction": 5.87}}, "r²SCAN": {"GaN": {"valence": 0.0, "conduction": 2.36}, "amorphous Al₂SiO₅": {"valence": -0.53, "conduction": 4.08}}, "G₀W₀ from HSE06, in the bulk crystal, on HSE06's scale, with no like correction to the defect's levels": {"known_error": "G₀W₀'s edges aren't shown to be better than the hybrids'. It has no vertex terms or vibrations, its gap of Si is 1.41 eV, or 26% over the 1.12 measured at room temperature, and a start from r²SCAN made seven crystals' gaps 6 to 15% narrower.", "GaN": {"valence": -0.8, "conduction": 3.11}}}, "lowest held charges as the Fermi level rises through the gap of GaN": {"HSE06": ["+1", "−1"], "HISS": ["+1", "−1"], "TASK": ["+1", "−1"], "r²SCAN": ["+1", "−1"]}, "charge_transition_levels": [{"charges": "+1/0", "eV": {"HSE06": 4.6, "HISS": 5.1, "TASK": 4.33, "r²SCAN": 3.93}, "against GaN": {"over the conduction edge": ["HSE06", "HISS", "TASK", "r²SCAN"]}, "in_HSE06": {"both_charges_can_be_the_lowest": false, "mass_weighted_distortion_angstrom_root_u": 6.0, "note": "The two charges differ in their bonds, so the distortion and any relaxation energy include that rebonding, which may have a barrier.", "from the edges of GaN, eV": {"over_valence": 4.6, "under_conduction": -1.39}, "from the edges of amorphous Al₂SiO₅, eV": {"over_valence": 5.41, "under_conduction": 0.31}, "at the fixed atoms of charge 0": {"vertical_level_eV": 2.32, "relaxation_energy_eV": 2.28}, "eV in a cell of twice the area": 4.61}}, {"charges": "+1/−1", "eV": {"HSE06": 2.87, "HISS": 3.26, "TASK": 2.54, "r²SCAN": 2.27}, "against GaN": {"in the gap": ["HSE06", "HISS", "TASK", "r²SCAN"]}, "in_HSE06": {"both_charges_can_be_the_lowest": true, "mass_weighted_distortion_angstrom_root_u": 15.3, "note": "The two charges differ in their bonds, so the distortion and any relaxation energy include that rebonding, which may have a barrier.", "from the edges of GaN, eV": {"over_valence": 2.87, "under_conduction": 0.34}, "from the edges of amorphous Al₂SiO₅, eV": {"over_valence": 3.68, "under_conduction": 2.04}, "eV in a cell of twice the area": 2.75}}, {"charges": "0/−1", "eV": {"HSE06": 1.14, "HISS": 1.43, "TASK": 0.75, "r²SCAN": 0.6}, "against GaN": {"in the gap": ["HSE06", "HISS", "TASK", "r²SCAN"]}, "in_HSE06": {"both_charges_can_be_the_lowest": false, "mass_weighted_distortion_angstrom_root_u": 15.2, "note": "The two charges differ in their bonds, so the distortion and any relaxation energy include that rebonding, which may have a barrier.", "from the edges of GaN, eV": {"over_valence": 1.14, "under_conduction": 2.07}, "from the edges of amorphous Al₂SiO₅, eV": {"over_valence": 1.95, "under_conduction": 3.76}, "eV in a cell of twice the area": 0.89}}], "U = E(q+1) + E(q−1) − 2E(q), in eV, by q": {"0": {"HSE06": -3.46, "HISS": -3.67, "TASK": -3.58, "r²SCAN": -3.32}}, "charge_states": [{"charge": "+1", "formation_energy_eV": {"HSE06": -2.65, "HISS": -3.05, "r²SCAN": -1.99}, "in_HSE06": {"net_spin_moment_mu_B": 0, "atoms": [{"atom": "H276", "bonds_angstrom": {"O270": 1.038}, "iao_charge": 0.37}, {"atom": "Al184", "bonds_angstrom": {"O191": 1.759, "O207": 1.795, "N10": 1.85, "O188": 1.852}, "bond_angles_degrees": [102.3, 103.6, 108.2, 109.7, 110.5, 122.4], "iao_charge": 1.27, "iao_charge_in_the_clean_stack": 1.26}, {"atom": "O251", "bonds_angstrom": {"Si169": 1.691, "Al230": 1.854, "Al174": 2.148}, "bond_angles_degrees": [91.9, 126.6, 130.6], "iao_charge": -0.89, "iao_charge_in_the_clean_stack": -0.9}], "new_bonds_angstrom": {"Al174–O251": 2.15, "O270–H276": 1.04}, "broken_bonds_angstrom": {"Al184–O251": 2.57}, "largest_move_of_a_host_atom_angstrom": {"within 5 Å": 0.34, "beyond": 0.15}, "included_correction_for_periodic_images_eV": 0.12, "near_atoms_angstrom": {"O151": [-0.41, 0.74, -0.75], "Al172": [-2.0, 0.56, 0.19], "O228": [1.82, -0.93, 0.77], "Al195": [0.66, 2.12, -0.2], "O198": [-0.49, -2.24, 0.77], "H276": [-0.75, 1.62, 1.68], "O182": [0.62, 1.91, 1.51], "Si238": [1.05, -2.32, 0.5], "Ga136": [0.03, 0.27, -2.64], "O270": [-1.71, 1.27, 1.83], "O175": [-2.85, -0.99, 0.37], "H165": [-2.01, -2.44, -1.18], "Al232": [1.19, 1.18, 2.95], "Si258": [3.33, -0.28, 0.72], "O154": [1.47, -2.95, -0.92], "O152": [2.26, 2.45, -0.92], "O183": [1.3, -0.54, 3.21], "Al174": [-1.98, 1.85, 3.56], "O251": [-2.22, 2.82, 5.46], "Al230": [-3.89, 2.04, 5.71], "O188": [-0.75, 1.23, 7.25], "Si169": [-1.65, 4.35, 5.9], "Al184": [-1.96, 2.42, 7.99], "O207": [-1.31, 4.03, 7.52], "O191": [-3.67, 2.39, 7.59], "N10": [-1.97, 2.23, 9.83]}}, "change of HSE06's formation energy in a cell of twice the area, eV": -0.01, "higher_forms_without_the_electronic_search": {"r²SCAN": [{"eV_higher": 0.24, "net_spin_moment_mu_B": 0, "new_bonds_angstrom": {"Al172–O197": 2.06, "Al172–O214": 1.9, "Al174–O251": 1.98, "O270–H276": 1.04}, "broken_bonds_angstrom": {"O151–Al172": 3.69, "Al184–O251": 2.62}}, {"eV_higher": 0.27, "net_spin_moment_mu_B": 0, "new_bonds_angstrom": {"O151–H276": 0.97, "Al172–O197": 2.09, "Al172–O214": 1.94, "Al174–O251": 2.12}, "broken_bonds_angstrom": {"O151–Al172": 3.71, "Al184–O251": 2.57}}, {"eV_higher": 0.32, "net_spin_moment_mu_B": 0, "new_bonds_angstrom": {"O182–H276": 1.32, "O217–Al232": 1.94, "O270–H276": 1.08}, "broken_bonds_angstrom": {"Al232–O250": 2.57}}, {"eV_higher": 0.54, "net_spin_moment_mu_B": 0, "new_bonds_angstrom": {"O182–H276": 0.99, "O219–Al232": 1.97}, "broken_bonds_angstrom": {"Al174–O211": 2.49, "O219–Al222": 2.73}}, {"eV_higher": 1.0, "net_spin_moment_mu_B": 0, "new_bonds_angstrom": {"O151–H276": 0.99}}]}}, {"charge": "0", "formation_energy_eV": {"HSE06": 1.94, "HISS": 2.04, "r²SCAN": 1.94}, "in_HSE06": {"net_spin_moment_mu_B": 1, "atoms": [{"atom": "H276", "bonds_angstrom": {"O151": 0.97}, "iao_charge": 0.39}, {"atom": "Ga136", "bonds_angstrom": {"N125": 1.973, "N135": 1.986, "N121": 1.995}, "bond_angles_degrees": [105.7, 109.8, 113.5], "iao_charge": 0.59, "iao_charge_in_the_clean_stack": 0.93}, {"atom": "O151", "bonds_angstrom": {"H276": 0.97, "Al172": 1.861, "Al195": 1.883}, "bond_angles_degrees": [104.0, 109.8, 124.7], "iao_charge": -0.75, "iao_charge_in_the_clean_stack": -0.85}, {"atom": "Al184", "bonds_angstrom": {"O191": 1.76, "O207": 1.791, "O188": 1.845, "N10": 1.85}, "bond_angles_degrees": [102.2, 105.0, 108.2, 108.7, 109.7, 122.7], "iao_charge": 1.27, "iao_charge_in_the_clean_stack": 1.26}, {"atom": "O251", "bonds_angstrom": {"Si169": 1.686, "Al230": 1.859, "Al174": 2.127}, "bond_angles_degrees": [91.4, 125.6, 131.5], "iao_charge": -0.88, "iao_charge_in_the_clean_stack": -0.9}], "new_bonds_angstrom": {"O151–H276": 0.97, "Al174–O251": 2.13}, "broken_bonds_angstrom": {"Ga136–O151": 2.59, "Al184–O251": 2.54}, "largest_move_of_a_host_atom_angstrom": {"within 5 Å": 0.56, "beyond": 0.29}, "hirshfeld_spins": {"Ga136": 0.39, "N125": 0.1, "O151": 0.09}, "hyperfine_couplings_MHz": [{"atom": "Ga136", "isotope": "Ga-69", "isotropic": 2830.2, "principal_values": [2744.3, 2749.2, 2997.2]}, {"atom": "O151", "isotope": "O-17", "isotropic": -134.2, "principal_values": [-157.3, -122.8, -122.5]}, {"atom": "N125", "isotope": "N-14", "isotropic": 65.1, "principal_values": [60.6, 60.8, 73.9]}, {"atom": "N121", "isotope": "N-14", "isotropic": 39.4, "principal_values": [36.8, 36.9, 44.4]}], "localised_orbitals": [{"eV": 2.73, "spin": "up", "filling": 1.0, "share_on_the_near_atoms": 0.59, "largest_shares": {"Ga136": 0.35, "N125": 0.11, "O151": 0.08, "H276": 0.07}}], "included_correction_for_periodic_images_eV": 0.0, "near_atoms_angstrom": {"H276": [0.0, 0.0, 0.0], "O151": [-0.53, 0.77, -0.25], "O228": [1.73, -0.91, 0.72], "Al195": [0.65, 2.23, -0.05], "Al172": [-2.22, 0.66, 0.53], "O198": [-0.53, -2.26, 0.79], "Si238": [1.01, -2.34, 0.48], "Ga136": [0.19, 0.18, -2.66], "O182": [0.82, 2.17, 1.62], "O270": [-1.86, 1.23, 2.07], "O175": [-2.93, -1.0, 0.47], "H165": [-2.02, -2.4, -1.16], "Al232": [1.06, 1.19, 2.96], "Si258": [3.29, -0.34, 0.68], "O154": [1.43, -2.98, -0.93], "O183": [1.22, -0.53, 3.2], "O152": [2.22, 2.51, -0.9], "N135": [-1.65, -0.27, -3.27], "N125": [1.56, -1.07, -3.34], "N121": [0.55, 2.02, -3.34], "Al174": [-2.02, 1.91, 3.6], "O251": [-2.26, 2.84, 5.5], "Al230": [-3.92, 2.05, 5.73], "O188": [-0.77, 1.24, 7.28], "Si169": [-1.68, 4.37, 5.93], "Al184": [-1.98, 2.43, 8.0], "O207": [-1.37, 4.05, 7.56], "O191": [-3.7, 2.38, 7.62], "N10": [-1.98, 2.24, 9.84]}}, "change of HSE06's formation energy in a cell of twice the area, eV": 0.0, "higher_forms_without_the_electronic_search": {"r²SCAN": [{"eV_higher": 0.34, "net_spin_moment_mu_B": 1, "new_bonds_angstrom": {"Ga150–H276": 1.86}}, {"eV_higher": 0.48, "net_spin_moment_mu_B": 1, "new_bonds_angstrom": {"Al232–H276": 1.94}}]}}, {"charge": "−1", "formation_energy_eV": {"HSE06": 3.09, "HISS": 3.47, "r²SCAN": 2.54}, "in_HSE06": {"net_spin_moment_mu_B": 0, "atoms": [{"atom": "H276", "bonds_angstrom": {"Si238": 1.444}, "iao_charge": -0.13}, {"atom": "Al223", "bonds_angstrom": {"O254": 1.669, "O202": 1.771, "O236": 1.786, "O186": 1.889}, "bond_angles_degrees": [86.1, 102.7, 107.5, 111.9, 114.5, 131.5], "iao_charge": 1.4, "iao_charge_in_the_clean_stack": 1.37}, {"atom": "O233", "bonds_angstrom": {"Si205": 1.591, "Al230": 1.727}, "bond_angles_degrees": [156.9], "iao_charge": -0.91, "iao_charge_in_the_clean_stack": -0.86}, {"atom": "O228", "bonds_angstrom": {"Si258": 1.626, "Al232": 1.842, "Al195": 1.913}, "bond_angles_degrees": [93.8, 123.9, 130.1], "iao_charge": -0.89, "iao_charge_in_the_clean_stack": -0.89}, {"atom": "Si238", "bonds_angstrom": {"H276": 1.444, "O154": 1.588, "O198": 1.612, "O203": 1.653}, "bond_angles_degrees": [94.2, 100.5, 109.0, 112.3, 119.6, 120.5], "iao_charge": 1.5, "iao_charge_in_the_clean_stack": 1.78}, {"atom": "O254", "bonds_angstrom": {"Si179": 1.58, "Al223": 1.669}, "bond_angles_degrees": [156.2], "iao_charge": -0.94, "iao_charge_in_the_clean_stack": -0.88}, {"atom": "Al271", "bonds_angstrom": {"O214": 1.707, "O248": 1.832, "O202": 1.926, "O217": 1.966, "O240": 1.991}, "iao_charge": 1.37, "iao_charge_in_the_clean_stack": 1.37}], "new_bonds_angstrom": {"O182–Al261": 1.94, "Al195–O228": 1.91, "O198–Al246": 2.11, "O217–Al271": 1.97, "O228–Al232": 1.84, "Si238–H276": 1.44}, "broken_bonds_angstrom": {"Al223–O233": 2.76, "O228–Si238": 3.41, "O254–Al271": 3.39}, "largest_move_of_a_host_atom_angstrom": {"within 5 Å": 1.52, "beyond": 0.88}, "included_correction_for_periodic_images_eV": 0.04, "near_atoms_angstrom": {"O151": [-0.42, 0.69, -0.75], "H276": [0.64, -1.25, 0.65], "O228": [1.6, 0.56, 0.94], "Al172": [-1.98, 0.39, 0.23], "Al195": [0.7, 2.01, 0.08], "O270": [-1.63, 0.88, 1.82], "Ga136": [0.02, 0.27, -2.58], "Si238": [0.63, -2.68, 0.49], "Al232": [1.01, 1.03, 2.62], "H165": [-1.78, -2.29, -1.17], "Si258": [3.06, -0.1, 0.64], "O182": [0.52, 2.53, 1.79], "O175": [-2.9, -1.22, 0.43], "O154": [1.0, -3.13, -0.99], "O183": [1.13, -0.66, 3.17], "O152": [2.36, 2.37, -0.8], "O198": [-0.67, -3.28, 1.23], "O240": [3.6, -0.93, 1.96], "O203": [1.7, -3.61, 1.36], "O217": [4.16, 1.08, 0.87], "O214": [-4.97, -0.12, 1.66], "Si179": [-2.77, -1.59, 4.39], "Al271": [5.06, 0.33, 2.45], "O202": [4.66, -0.41, 4.18], "O254": [-4.3, -1.24, 4.58], "O248": [5.25, 2.0, 3.18], "Al230": [-3.82, 2.16, 5.74], "O233": [-4.09, 0.64, 6.53], "Al223": [5.71, -1.21, 5.36], "O236": [5.21, -2.9, 5.65], "Si205": [-4.22, -0.37, 7.75], "O186": [5.82, -1.05, 7.24]}}, "change of HSE06's formation energy in a cell of twice the area, eV": -0.25, "higher_forms_without_the_electronic_search": {"r²SCAN": [{"eV_higher": 0.49, "net_spin_moment_mu_B": 0, "new_bonds_angstrom": {"O198–Al246": 1.95, "Si238–H276": 1.52}, "broken_bonds_angstrom": {"O171–Al174": 2.56, "Al246–O260": 2.54}}, {"eV_higher": 0.84, "net_spin_moment_mu_B": 0, "new_bonds_angstrom": {"Ga136–H276": 1.7}}, {"eV_higher": 0.98, "net_spin_moment_mu_B": 0, "new_bonds_angstrom": {"Ga136–H276": 1.76}}, {"eV_higher": 1.21, "net_spin_moment_mu_B": 0, "new_bonds_angstrom": {"O182–Al261": 2.06, "O217–Al271": 1.89, "Al232–H276": 1.87, "Si258–H276": 1.57}, "broken_bonds_angstrom": {"O154–Al235": 2.57, "Al223–O233": 2.71, "O254–Al271": 3.43}}, {"eV_higher": 1.36, "net_spin_moment_mu_B": 0, "new_bonds_angstrom": {"Al172–O214": 1.98, "Al174–O251": 2.1, "O198–Al246": 1.94, "Si238–H276": 1.5}, "broken_bonds_angstrom": {"O151–Al172": 3.42, "O171–Al174": 2.45, "Al184–O251": 2.59, "Al246–O260": 2.46}}, {"eV_higher": 2.06, "net_spin_moment_mu_B": 0, "new_bonds_angstrom": {"Si238–H276": 1.49}}, {"eV_higher": 2.32, "net_spin_moment_mu_B": 0, "new_bonds_angstrom": {"Ga136–H276": 1.85, "O151–H276": 1.05, "Al174–O251": 2.04}, "broken_bonds_angstrom": {"Ga136–O151": 2.79, "Al184–O251": 2.58}}]}}], "agreement_of_the_functionals": {"formation_energies_of_one_sign": "3 of 3"}, "run_times": ["r²SCAN relaxation in our DFT code, 34 runs (275 to 276 atoms): 97 to 1,810 s each on 16 vCPUs (AMD EPYC, AMD EPYC 9755, Intel Xeon, Intel Xeon 6975P-C).", "search of the defect's forms with the learned potential PET-MAD, 2 runs (276 atoms): 474 to 519 s each on 16 vCPUs (AMD EPYC).", "r²SCAN single point with a search for lower states in our DFT code, 6 runs (275 to 276 atoms): 134 to 408 s each on 16 vCPUs (AMD EPYC, Intel Xeon, Intel Xeon 6975P-C).", "r²SCAN rough single points on the proposed forms in our DFT code, 8 runs (276 atoms): 111 to 339 s each on 16 vCPUs (AMD EPYC, Intel Xeon, Intel Xeon 6975P-C).", "relaxations with a learned potential, and not DFT, 6 runs (276 atoms): 11 to 22 s each on one shared H100.", "HSE06 relaxation in our DFT code, 3 runs (275 to 276 atoms): 327 to 696 s each on 16 vCPUs (AMD EPYC, AMD EPYC 9755).", "HSE06 single point with a search for lower states in our DFT code (275 atoms): 43 s on one H200.", "HSE06 relaxation in our DFT code (276 atoms): 970 s on 32 vCPUs (AMD EPYC 9755).", "HSE06 single point with a search for lower states in our DFT code, 4 runs (276 atoms): 745 to 1,854 s each on 32 vCPUs (AMD EPYC, Intel Xeon).", "HISS single point with a search for lower states in our DFT code, 3 runs (276 atoms): 797 to 1,331 s each on 32 vCPUs (AMD EPYC, Intel Xeon).", "HISS single point with a search for lower states in our DFT code (275 atoms): 75 s on one H100.", "TASK single point with a search for lower states in our DFT code, 4 runs (275 to 276 atoms): 131 to 433 s each on 16 vCPUs (AMD EPYC, Intel Xeon).", "HSE06 relaxation in our DFT code (550 atoms): 34 s on one H200.", "HSE06 relaxation in our DFT code, 3 runs (551 atoms): 48 to 102 s each on one H100."]}